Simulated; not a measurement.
{"formula": "CsCuHgF6", "space_group": "Imma", "property": "altermagnetism and spin splitting", "method": {"name": "r²SCAN", "program": "dft", "known_error": "Its classing of a given order agreed with a second analysis for all 137 antiferromagnets in our tests, and r²SCAN overstated the largest splitting by 40% in the one metal that we set against photoemission (Yang et al., arXiv:2405.12575)."}, "notes": ["The remaining notes are on the crystal's structure and ground state.", "r²SCAN can choose the wrong magnetic order, or give one to a crystal that really has none."], "caution": "The crystal's structure or ground state is in some doubt; see the notes after the results.", "structure": {"cell": {"a": 7.475, "b": 7.714, "c": 10.282}, "sites": [["Cs", "4e", 0, 0.25, 0.5997], ["Cu", "4c", 0.25, 0.25, 0.25], ["Hg", "4a", 0, 0, 0], ["F", "4e", 0, 0.25, 0.228], ["F", "4e", 0, 0.25, 0.8967], ["F", "16j", 0.2384, 0.0781, 0.3793]], "relaxed_in": "r²SCAN", "starting_structure": "a calculated one from the Alexandria database"}, "values": {"is_altermagnet": true, "largest_spin_moment_within_a_sphere_μB": 1.15, "wave_type": "d", "mean_splitting_in_the_top_1_eV_of_filled_states_eV": 0.029, "mean_splitting_in_the_bottom_1_eV_of_empty_states_eV": 0.013, "largest_splitting_in_those_filled_states_eV": 0.197, "is_clearly_below_other_sorts_of_order": true, "best_other_order_less_best_altermagnet_meV_per_magnetic_atom": 1.4}, "ground_state": {"method": "r²SCAN", "program": "dft", "energy_above_hull_meV_per_atom": 0, "magnetic_order": "antiferromagnetic"}, "notes_on_the_results": {"notes": ["In the calculated order, spins are opposed in all of the Cu–Cu pairs at 3.74 Å. The real crystal's pattern can be another.", "It is an altermagnet, of d-wave type. No translation or inversion takes one spin's atoms to the other's, but a twofold rotation does. So the two spins' bands are split, with a sign that changes across two surfaces through Γ. Of the orders that were searched, the best that isn't an altermagnet lies 2.9 meV per Cu higher. That compares the best order of each sort on the structure and k-points of the search's rougher runs, and so leaves out what each gains by relaxing. An order that alternates from cell to cell is no altermagnet. For each of the 4 distinct ways to double the cell, the one that is most like this order was also run, with no atom moved from this order's own relaxed structure. The lowest of those, which alternates across the (011) planes, lies 1.4 meV per Cu higher. The energy that is given for the best other order counts the lowest of the doubled cells too.", "The splittings leave out spin–orbit coupling, and are between each band and the same band of the other spin at its k-point. A mean splitting is over a mesh of 251 k-points that is skewed to keep off the planes where symmetry allows no splitting. The largest splitting found in the top 1 eV of the filled states is 0.20 eV, between −0.20 and 0.00 eV from the valence top, at the zone-boundary point k = (0.5, 0, 0.5). Bands are paired in order of energy, which understates a splitting where they cross. Here k is in the reciprocal axes of the conventional cell.", "The remaining notes are on the crystal's structure and ground state.", "Without a U, the gap in r²SCAN of a compound with moments on an open d shell can be several times too narrow."]}, "run_times": {"this_property": ["r²SCAN single point with band energies (18 atoms, 5×5×5 k-mesh, bands at 125 k-points, spin-polarised): 47 s on 16 vCPUs (Intel Xeon).", "r²SCAN single point, 5 runs (spin-polarised): from 15 s (18 atoms, 4×4×4 k-mesh) to 43 s (36 atoms, 32 k-points) on 16 vCPUs (Intel Xeon), summing to 2.1 min.", "Together these used 47 vCPU-minutes."]}}